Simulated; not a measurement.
{"material": "AlN with Zn on 25% of the cation sites and Ge on 25% of the cation sites, stress-free", "series": ["AlN with 12 Zn on cation sites and 12 X on cation sites, in a cell of 48 formula units, stress-free: the element X changes", "AlN with 12 X on cation sites and 12 Ge on cation sites, in a cell of 48 formula units, stress-free: the element X changes", "AlN with n Zn on cation sites and n Ge on cation sites, in a cell of 48 formula units, stress-free: the number n changes"], "method": "Plane-wave PAW DFT in our DFT code, with static nuclei, in a neutral periodic cell of 48 formula units, Al24Zn12Ge12N48. Structures were searched with the learned potential PET-MAD, which also proposed the steps, and relaxed on r²SCAN+rVV10's forces at the k-point (¼, ¼, ¼). Values in r²SCAN, PBEsol and LDA are each relaxed again in that functional, on its own lattice, and HSE06's are single points on the r²SCAN+rVV10 structures. Energies, gaps and charges are taken on four k-points that include Γ, after a search for lower electronic states, which also tries spin in the main method, and in the others if the gap is narrow. A gap is between the last filled and the first empty level there, a defect's included. The smooth cutoff is centred at 570 eV, or 510 eV in HSE06. The cell's size and c/a are free, and it keeps its hexagonal or cubic shape. The cations are in one fixed quasi-random arrangement. Coordinations are Hoppe's effective ones, with their weighted bond lengths. The layered structure is the wurtzite's own cell, relaxed with each column's mean buckling held at zero, so it needn't be a minimum. Rock salt and zinc blende have a quasi-random arrangement of their own. Two cells' levels are lined up by the mean electrostatic potential at their N atoms. There is no vibrational, surface or interface energy.", "known_errors": ["The checks against measurements give mean differences, for r²SCAN+rVV10 unless another method is named. Our marks were set beforehand. A value's is in brackets, and changes between compositions or stresses have to be within 50% of their size, with 80% going the right way.", "The lattice constant a, against AlScN and GaScN films: 0.8% off on 13 values (mark 1%); the changes are 31% off; 9 of 9 go the right way. This met our marks.", "The ratio c/a, against AlScN, AlBN, GaScN and ZnMgO films: 0.9% off on 20 values (mark 1.5%); the changes are 33% off; 12 of 12 go the right way. This met our marks.", "The HSE06 gap, against AlScN, AlBN, AlYN and ZnMgO films: 12% off on 13 values (mark 10%); the changes are 39% off; 7 of 8 go the right way. This missed our marks.", "The dopant's share past which rock salt is lower than wurtzite, against where it first appears in films: 33% off on 4 values (mark 25%). This missed our marks. It's 49% against 35 to 40% in AlScN, 37% against 58% in ZnMgO, and 19% against 30% in AlCrN.", "Other dopants weren't checked, nor the effects of vacancies or strain.", "VASP's r²SCAN+rVV10 differs by 1% on 7 energies (of 339 meV per formula unit on average).", "In undoped crystals, on 33 energies (of 350 meV per formula unit on average), the differences from the RPA are 3% for r²SCAN+rVV10, 5% for r²SCAN, 9% for PBEsol, 6% for LDA and 4% for HSE06.", "A doped cell's stress-free phases are searched twice, the second time harder. So a lower form may remain.", "Another quasi-random arrangement of the dopants changed 36 energies between phases by 5% on average, and 27 meV per formula unit at most."], "energy_over_the_wurtzite_phase_meV_per_formula_unit": {"layered hexagonal (held flat)": {"r²SCAN+rVV10": 377.2, "r²SCAN": 386.4, "PBEsol": 342.3, "LDA": 350.3, "HSE06": 376.9, "methods_agree_on_the_sign": "yes"}, "rock salt": {"r²SCAN+rVV10": 555.4, "r²SCAN": 603.0, "PBEsol": 482.2, "LDA": 483.3, "HSE06": 576.9, "methods_agree_on_the_sign": "yes"}, "zinc blende": {"r²SCAN+rVV10": 9.0, "r²SCAN": 9.7, "PBEsol": 6.5, "LDA": 5.1, "HSE06": 15.0, "methods_agree_on_the_sign": "yes"}}, "lowest_of_these": {"r²SCAN+rVV10": "wurtzite", "r²SCAN": "wurtzite", "PBEsol": "wurtzite", "LDA": "wurtzite", "HSE06": "wurtzite"}, "changes": {"from": "AlN, stress-free", "the layered hexagonal (held flat) phase's energy over the wurtzite phase's, in meV per formula unit": {"r²SCAN+rVV10": 159.8, "r²SCAN": 159.0, "PBEsol": 157.6, "LDA": 169.1, "HSE06": 161.0, "methods_agree_on_the_sign": "yes"}, "the rock salt phase's energy over the wurtzite phase's, in meV per formula unit": {"r²SCAN+rVV10": 254.5, "r²SCAN": 260.8, "PBEsol": 273.5, "LDA": 289.3, "HSE06": 286.5, "methods_agree_on_the_sign": "yes"}, "the zinc blende phase's energy over the wurtzite phase's, in meV per formula unit": {"r²SCAN+rVV10": -38.9, "r²SCAN": -38.6, "PBEsol": -38.0, "LDA": -40.0, "HSE06": -37.3, "methods_agree_on_the_sign": "yes"}, "the wurtzite phase's gap, in eV": {"r²SCAN+rVV10": -3.15, "r²SCAN": -3.15, "PBEsol": -2.81, "LDA": -2.94, "HSE06": -2.95, "methods_agree_on_the_sign": "yes"}, "the wurtzite phase's last filled and first empty levels, in eV": {"HSE06": [2.0, -0.95]}}, "phases": {"wurtzite": {"search": "PET-MAD relaxed 51 starts, of which 51 kept this phase, and r²SCAN+rVV10 refined 2.", "r²SCAN+rVV10": {"a_A": 3.143, "c_A": 5.094, "c_over_a": 1.621, "mean_u": 0.3774, "least_and_most_buckling_of_a_column_A": [0.54, 0.7], "volume_per_cation_site_A3": 21.79, "by_element": {"Al": {"coordination": 3.9, "bond_A": 1.887, "bader_charge_e": 2.5}, "Zn": {"coordination": 3.9, "bond_A": 2.012, "bader_charge_e": 1.12}, "Ge": {"coordination": 3.8, "bond_A": 1.865, "bader_charge_e": 2.07}, "N": {"coordination": 3.8, "bond_A": 1.903, "bader_charge_e": -2.05}}}, "r²SCAN": {"a_A": 3.148, "c_A": 5.102}, "PBEsol": {"a_A": 3.148, "c_A": 5.105}, "LDA": {"a_A": 3.121, "c_A": 5.063}, "gap_eV": {"r²SCAN+rVV10": 1.74, "r²SCAN": 1.75, "PBEsol": 1.3, "LDA": 1.48, "HSE06": 2.68}}, "layered hexagonal (held flat)": {"r²SCAN+rVV10": {"a_A": 3.307, "c_A": 4.402, "c_over_a": 1.331, "mean_u": 0.5, "least_and_most_buckling_of_a_column_A": [0.0, 0.0], "volume_per_cation_site_A3": 20.84, "by_element": {"Al": {"coordination": 4.2, "bond_A": 1.931, "bader_charge_e": 2.52}, "Zn": {"coordination": 4.1, "bond_A": 2.046, "bader_charge_e": 1.16}, "Ge": {"coordination": 3.9, "bond_A": 1.896, "bader_charge_e": 2.11}, "N": {"coordination": 4.0, "bond_A": 1.94, "bader_charge_e": -2.08}}}, "r²SCAN": {"a_A": 3.309, "c_A": 4.42}, "PBEsol": {"a_A": 3.315, "c_A": 4.411}, "LDA": {"a_A": 3.288, "c_A": 4.369}, "gap_eV": {"r²SCAN+rVV10": 1.0, "r²SCAN": 1.03, "PBEsol": 0.54, "LDA": 0.53, "HSE06": 1.87}, "last_filled_and_first_empty_levels'_shifts_from_the_wurtzite_phase_eV": {"HSE06": [0.47, -0.33]}}, "rock salt": {"search": "PET-MAD relaxed 51 starts, of which 51 kept this phase, and r²SCAN+rVV10 refined 2.", "r²SCAN+rVV10": {"a_A": 4.139, "volume_per_cation_site_A3": 17.72, "by_element": {"Al": {"coordination": 5.9, "bond_A": 2.042, "bader_charge_e": 2.53}, "Ge": {"coordination": 5.8, "bond_A": 2.013, "bader_charge_e": 2.15}, "Zn": {"coordination": 5.9, "bond_A": 2.153, "bader_charge_e": 1.22}, "N": {"coordination": 5.7, "bond_A": 2.055, "bader_charge_e": -2.11}}}, "r²SCAN": {"a_A": 4.146}, "PBEsol": {"a_A": 4.148}, "LDA": {"a_A": 4.112}, "gap_eV": {"r²SCAN+rVV10": 1.76, "r²SCAN": 1.76, "PBEsol": 1.2, "LDA": 1.23, "HSE06": 2.67}, "last_filled_and_first_empty_levels'_shifts_from_the_wurtzite_phase_eV": {"HSE06": [-0.35, -0.35]}}, "zinc blende": {"search": "PET-MAD relaxed 51 starts, of which 51 kept this phase, and r²SCAN+rVV10 refined 2.", "r²SCAN+rVV10": {"a_A": 4.431, "volume_per_cation_site_A3": 21.75, "by_element": {"Al": {"coordination": 3.9, "bond_A": 1.885, "bader_charge_e": 2.49}, "Ge": {"coordination": 3.9, "bond_A": 1.872, "bader_charge_e": 2.05}, "Zn": {"coordination": 3.9, "bond_A": 2.008, "bader_charge_e": 1.1}, "N": {"coordination": 3.8, "bond_A": 1.904, "bader_charge_e": -2.04}}}, "r²SCAN": {"a_A": 4.439}, "PBEsol": {"a_A": 4.44}, "LDA": {"a_A": 4.401}, "gap_eV": {"r²SCAN+rVV10": 1.82, "r²SCAN": 1.82, "PBEsol": 1.35, "LDA": 1.55, "HSE06": 2.74}, "last_filled_and_first_empty_levels'_shifts_from_the_wurtzite_phase_eV": {"HSE06": [-0.1, -0.03]}}}, "r²SCAN+rVV10_structure_of_the_wurtzite_phase": {"cell_A": [[9.428, 0.0, 0.0], [0.0, 10.887, 0.0], [0.0, 0.0, 10.188]], "fractional_positions": {"Al": "0.9978 0.9998 0.0003; 0.1676 0.2467 0.9990; 0.9991 0.0025 0.5008; 0.1664 0.2477 0.5031; 0.0008 0.1681 0.7480; 0.1638 0.4126 0.7458; 0.9966 0.6666 0.2505; 0.0012 0.4996 0.5056; 0.9998 0.6640 0.7472; 0.3275 0.1648 0.2492; 0.4977 0.4159 0.2510; 0.4957 0.2474 0.5019; 0.4991 0.9242 0.2520; 0.4995 0.9187 0.7493; 0.8353 0.2480 0.9936; 0.6688 0.9995 0.4999; 0.8374 0.2465 0.5042; 0.6654 0.1691 0.7472; 0.8325 0.4162 0.7468; 0.6656 0.4984 0.9968; 0.8339 0.9208 0.2546; 0.6662 0.4970 0.5057; 0.8355 0.7549 0.5006; 0.6686 0.6654 0.7484", "Zn": "0.0082 0.1610 0.2510; 0.1687 0.4097 0.2511; 0.1642 0.9258 0.2475; 0.1704 0.9198 0.7518; 0.3348 0.0008 0.0013; 0.3296 0.0064 0.5032; 0.3363 0.1657 0.7463; 0.5036 0.4120 0.7513; 0.3316 0.4952 0.9991; 0.3328 0.6667 0.7493; 0.6692 0.0004 0.9995; 0.8316 0.7540 0.9986", "Ge": "0.0018 0.4967 0.9959; 0.1677 0.7528 0.9993; 0.1578 0.7567 0.5058; 0.5001 0.2497 0.9963; 0.4997 0.7510 0.9914; 0.3314 0.6627 0.2463; 0.3312 0.4924 0.5063; 0.5029 0.7561 0.5045; 0.6666 0.1661 0.2509; 0.8332 0.4152 0.2503; 0.6685 0.6679 0.2516; 0.8360 0.9206 0.7494", "N": "0.9845 0.9933 0.1803; 0.1743 0.2468 0.1793; 0.9993 0.1676 0.4485; 0.1651 0.4206 0.4488; 0.9885 0.0055 0.6850; 0.1559 0.2535 0.6859; 0.9993 0.1663 0.9367; 0.1550 0.4122 0.9343; 0.9859 0.5035 0.1834; 0.1664 0.7343 0.1867; 0.9978 0.6640 0.4376; 0.1544 0.9103 0.4437; 0.9958 0.5000 0.6896; 0.1558 0.7421 0.6814; 0.0105 0.6593 0.9364; 0.1562 0.9098 0.9490; 0.3442 0.0032 0.1988; 0.5047 0.2509 0.1907; 0.3322 0.1812 0.4322; 0.5006 0.4205 0.4385; 0.3437 0.9933 0.6918; 0.5138 0.2462 0.6776; 0.3376 0.1773 0.9449; 0.5094 0.4119 0.9506; 0.3441 0.5051 0.1998; 0.5022 0.7498 0.1892; 0.3340 0.6692 0.4385; 0.5137 0.9081 0.4343; 0.3269 0.4946 0.6838; 0.5127 0.7521 0.6824; 0.3326 0.6738 0.9475; 0.5057 0.9053 0.9327; 0.6675 0.0036 0.2011; 0.8196 0.2585 0.1830; 0.6680 0.1683 0.4358; 0.8335 0.4171 0.4354; 0.6703 0.9998 0.6872; 0.8323 0.2523 0.6899; 0.6664 0.1767 0.9351; 0.8346 0.4198 0.9389; 0.6676 0.5032 0.1924; 0.8282 0.7502 0.2020; 0.6648 0.6646 0.4380; 0.8330 0.9168 0.4419; 0.6807 0.5078 0.6842; 0.8340 0.7522 0.6885; 0.6553 0.6596 0.9361; 0.8411 0.9197 0.9278"}}, "run_times": ["one phase's search with PET-MAD, and its r²SCAN+rVV10 relaxations in our DFT code, 6 runs (96 atoms): 109 to 283 s each on 8 vCPUs (AMD EPYC 9755, Intel Xeon).", "one route's r²SCAN+rVV10 relaxations and elastic bands in our DFT code, with starts and steps from PET-MAD (96 atoms): 757 s on 8 vCPUs (AMD EPYC 9755).", "r²SCAN+rVV10 single points in our DFT code, with a search for lower electronic states and Bader charges (96 atoms): 750 s on 8 vCPUs (AMD EPYC 9755).", "the phases, bands and saddle relaxed again in r²SCAN, in our DFT code, with steps from PET-MAD (96 atoms): 548 s on 8 vCPUs (AMD EPYC 9755).", "r²SCAN single points in our DFT code, with a search for lower electronic states (96 atoms): 125 s on 8 vCPUs (AMD EPYC 9755).", "the phases, bands and saddle relaxed again in PBEsol, in our DFT code, with steps from PET-MAD (96 atoms): 623 s on 8 vCPUs (AMD EPYC 9755).", "PBEsol single points in our DFT code, with a search for lower electronic states (96 atoms): 224 s on 8 vCPUs (AMD EPYC 9755).", "the phases, bands and saddle relaxed again in LDA, in our DFT code, with steps from PET-MAD (96 atoms): 488 s on 8 vCPUs (AMD EPYC 9755).", "LDA single points in our DFT code, with a search for lower electronic states (96 atoms): 261 s on 8 vCPUs (AMD EPYC 9755).", "HSE06 single points in our DFT code, with a search for lower electronic states (96 atoms): 62 s on one H100."]}